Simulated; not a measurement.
{"formula": "CaAlSiH", "space_group": "P3m1", "property": "Seebeck coefficient against doping and temperature", "of": {"carriers": "electrons"}, "method": {"name": "Boltzmann equation at a constant relaxation time, on HSE06's bands with spin–orbit coupling, as our own script fitted them to its levels and r²SCAN's", "program": "The DFT code and BoltzTraP2 26.3.1", "known_error": "In our tests on 16 doped crystals with gaps under 1 eV in r²SCAN, it missed 66 measured coefficients by 20 μV/K in the median, and nine in ten by under 70."}, "notes": ["BoltzTraP2 interpolated the bands from 381 k-points that symmetry leaves distinct, and misses further points near the edges by about 1 meV.", "Each mass is that of one parabolic band with as many electrons and the same conductivity or Seebeck coefficient. Those are of the electrons alone, and count the undoped crystal's own among them.", "The values without an axis are for grains of all orientations side by side.", "While one sign of carrier conducts, the coefficient depends on how the relaxation time changes with energy, and not on its length. The second set of values has scattering in proportion to the density of states, which in doped crystals missed measurements by more, nearly always falling short, and sometimes had the wrong sign.", "The highest power factor is sought among the dopings of 10¹⁷ to 10²¹ per cm³ that give the coefficient the carriers' own sign, and leave the Fermi level within 0.5 eV of the gap.", "Doping only moves the Fermi level in the static crystal's bands, which is crude at 10²¹ per cm³. Phonon drag and polarons are left out, and whether the crystal can be so doped or so heated isn't calculated."], "caution": "Some of these results are doubtful; see the notes after them.", "structure": {"cell": {"a": 4.126, "c": 4.732}, "sites": [["Ca", "1a", 0, 0, 0], ["Al", "1b", "1/3", "2/3", 0.4578], ["Si", "1c", "2/3", "1/3", 0.5671], ["H", "1b", "1/3", "2/3", 0.0916]], "relaxed_in": "r²SCAN", "starting_structure": "a calculated one from the Materials Project"}, "values": {"net_doping_per_cm3": [1e+18, 1e+19, 1e+20, 1e+21], "seebeck_coefficient_microvolt_per_K": {"300 K": [-539, -342, -152, -32], "600 K": [-614, -416, -221, -64], "900 K": [-575, -460, -265, -93]}, "seebeck_coefficient_with_scattering_by_density_of_states_microvolt_per_K": {"300 K": [-506, -311, -130, -20], "600 K": [-584, -387, -194, -40], "900 K": [-381, -425, -233, -60]}, "seebeck_coefficient_by_axis_microvolt_per_K": {"a": {"300 K": [-539, -341, -151, -32], "600 K": [-613, -415, -220, -63], "900 K": [-587, -458, -263, -91]}, "c": {"300 K": [-547, -350, -163, -39], "600 K": [-629, -432, -237, -76], "900 K": [-450, -477, -284, -113]}}, "conductivity_over_relaxation_time_1e18_per_ohm_m_s": {"300 K": [0.089, 0.89, 8.9, 80], "600 K": [0.087, 0.87, 8.6, 79], "900 K": [0.098, 0.85, 8.4, 77]}, "conductivity_over_relaxation_time_by_axis_1e18_per_ohm_m_s": {"a": {"300 K": [0.12, 1.2, 12, 110], "600 K": [0.12, 1.2, 12, 110], "900 K": [0.13, 1.2, 12, 100]}, "c": {"300 K": [0.018, 0.18, 1.8, 22], "600 K": [0.019, 0.19, 2.0, 22], "900 K": [0.026, 0.2, 2.1, 22]}}, "undoped_seebeck_coefficient_microvolt_per_K": {"600 K": -249, "900 K": -202}, "undoped_seebeck_coefficient_with_scattering_by_density_of_states_microvolt_per_K": {"600 K": 394, "900 K": 204}, "undoped_seebeck_coefficient_by_axis_microvolt_per_K": {"a": {"600 K": -359, "900 K": -270}, "c": {"600 K": 338, "900 K": 179}}, "undoped_conductivity_over_relaxation_time_1e18_per_ohm_m_s": {"600 K": 0.0014, "900 K": 0.045}, "undoped_conductivity_over_relaxation_time_by_axis_1e18_per_ohm_m_s": {"a": {"600 K": 0.0018, "900 K": 0.058}, "c": {"600 K": 0.00068, "900 K": 0.02}}, "undoped_carriers_of_each_sign_per_cm3": {"600 K": 9900000000000000.0, "900 K": 3.3e+17}, "fermi_level_above_the_conduction_band_bottom_eV": {"300 K": [-0.1, -0.04, 0.04, 0.28], "600 K": [-0.25, -0.13, 0.01, 0.27], "900 K": [-0.41, -0.24, -0.04, 0.26]}, "conductivity_mass_in_electron_masses": {"300 K": [0.32, 0.32, 0.32, 0.35], "600 K": [0.32, 0.32, 0.33, 0.36], "900 K": [0.33, 0.33, 0.34, 0.37]}, "seebeck_mass_in_electron_masses": {"300 K": [1.4, 1.4, 1.3, 1.1], "600 K": [1.3, 1.3, 1.2, 1.1], "900 K": [1.2, 1.2, 1.2, 1.1]}, "highest_power_factor_over_relaxation_time_1e10_W_per_m_K2_s": {"300 K": 20, "600 K": 47, "900 K": 77}, "doping_at_that_power_factor_per_cm3": {"300 K": 1e+20, "600 K": 2e+20, "900 K": 4e+20}, "seebeck_coefficient_at_that_power_factor_microvolt_per_K": {"300 K": -155, "600 K": -154, "900 K": -154}, "gap_of_these_bands_eV": 0.89}, "ground_state": {"method": "r²SCAN", "program": "dft", "energy_above_hull_meV_per_atom": 5, "magnetic_order": "none"}, "notes_on_the_results": {"notes": ["The bands are r²SCAN's, corrected by a fit to HSE06's own levels at 67 k-points. Near the edges the fit misses a point that is left out of it by about 2 meV, on average.", "The bands have a gap of 0.89 eV, against a gap of 0.64 eV in r²SCAN with spin–orbit coupling.", "Within 0.3 eV of their bottom, the conduction bands have minima at M (3 valleys). Valleys with a barrier of under 15 meV between them count as one.", "The undoped crystal's own electrons and holes change the coefficient by 10 μV/K or more up to 10¹⁸ per cm³ at 900 K, and the second set's often at heavier doping and lower temperature too. Those values hang on the gap, and on giving electrons and holes the same relaxation time.", "The undoped values hang on the gap, and the coefficient above all on the assumption that electrons and holes have the same relaxation time. At 600 and 900 K the two sets disagree even in its sign, so the bands alone don't settle it. At 600 K they hold only for a perfect crystal, since a real one's defects can outnumber so few carriers. At 300 K the gap is too wide for the sums to give them.", "The remaining notes are on the crystal's structure and ground state.", "At its size, the gap in r²SCAN is typically 20 to 40% too narrow, by our tests, and can be under half the real one."]}, "run_times": {"this_property": ["r²SCAN+SOC single point with band energies, 4 runs (4 atoms, 288 k-points): from 11 s (bands at 4 k-points) to 29 s (bands at 81 k-points) on 4 vCPUs (Intel Xeon), summing to 75 s.", "r²SCAN+SOC single point with band energies, 2 runs (4 atoms, 288 k-points): 12 s (bands at 169 k-points) and 14 s (bands at 164 k-points) on 16 vCPUs (Intel Xeon).", "Gaussian-process model of a hybrid's correction to the bands, 3 runs: 1 to 3 s each on 4 vCPUs (AMD EPYC), summing to 5 s.", "HSE06+SOC single point with band energies, 2 runs (4 atoms, 5×5×5 k-mesh, light settings): 48 s (bands at 28 k-points) and 56 s (bands at 20 k-points) on 16 vCPUs (Intel Xeon).", "BoltzTraP2, band interpolation and Boltzmann transport (4 atoms, 8 bands, 381 irreducible k-points): 8 s on 4 vCPUs (AMD EPYC).", "BoltzTraP2, band interpolation and search for valleys (4 atoms, 8 bands, 381 irreducible k-points): 6 s on 4 vCPUs (AMD EPYC).", "Together these used 41 vCPU-minutes."]}}